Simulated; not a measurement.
{"formula": "Rb2Se2", "space_group": "P-62m", "property": "point defect", "of": {"defect": "P on Se's site", "site": ["Se", "2e", 0, 0, 0.3045]}, "method": {"name": "r²SCAN+rVV10 supercell at one k-point, searched from several starting structures in PBEsol, corrected for its size, and set against HSE06's band edges", "program": "VASP 6.6.1, with our DFT code for the band edges and the permittivity, and pydefect 0.10.1 for the correction", "known_error": "Twenty-four acceptors' levels were 0.26 eV from measured ones on average, and mostly too deep; formation energies were 0.5 eV off for Schottky and Frenkel pairs, nearly all in halides, and a like calculation of neutral oxygen vacancies was 0.8 eV off."}, "notes": ["Charges from +1 to −1 were calculated, in a supercell of 48 atoms whose images lie 11.1 Å apart. There, at one mean-value k-point, away from Γ, VASP relaxed 14 defect structures with PBEsol, and then, with r²SCAN+rVV10, the best at each charge that the defect held. A relaxation stops, often at its first step in the second functional, once it is predicted to gain under 4 meV more in the first or 8 meV in the second, and that gain is counted. One that runs out of steps may have up to 50 meV left. The size correction (after Kumagai and Oba) uses a static permittivity of 4.7 to 6.8 by axis. Of two sites it is on the one that is lowest at a charge of −1, by 0.00 eV in PBEsol. Its other charges were started only there, and on another site its levels may differ.", "The remaining notes are on the crystal's structure and ground state.", "A real form can lie above another if it is made at high pressure or temperature. DFT can also misrank two forms, as r²SCAN puts rutile above anatase, and hcp Co above bcc.", "The gap in r²SCAN+rVV10 is typically 20 to 30% too narrow, by our tests."], "caution": "Some of these results are doubtful; see the notes after them.", "values": {"host_band_gap_eV": 1.87, "stable_charges": [1, 0, -1], "transition_levels": [{"charges": "+1/0", "above_valence_band_eV": 0.37, "below_conduction_band_eV": 1.5}, {"charges": "0/-1", "above_valence_band_eV": 1.55, "below_conduction_band_eV": 0.33}], "formation_energy_with_fermi_level_at_valence_band_top_eV": {"+1": 2.04, "0": 2.41, "-1": 3.96}, "formation_energy_with_fermi_level_in_mid_gap_eV": 2.41, "growth_for_these_energies": {"favours_the_defect": "most", "chemical_potentials_from_elements_at_0_K_eV": {"P": -1.25, "Se": -0.57}, "in_equilibrium_with": ["solid Rb₅Se₃ (structure by analogy)", "solid Rb₃PSe₄ from Alexandria"]}, "unpaired_electrons": {"+1": null, "0": 1, "-1": 0}, "capture_of_a_carrier": {"charge_before": -1, "captures": "hole", "zero_phonon_line_eV": 1.55, "relaxation_energy_eV": 0.52, "mean_phonon_energy_meV": 23, "huang_rhys_factor": 22.5, "classical_barrier_to_nonradiative_capture_eV": 0.51, "emission_peak_if_radiative_eV": 1.03, "emission_width_at_300_K_eV": 0.4}}, "structure": {"cell": {"a": 9.272, "c": 6.145}, "sites": [["Rb", "3f", 0.3134, 0, 0], ["Rb", "3g", 0.6479, 0, 0.5], ["Se", "2e", 0, 0, 0.3045], ["Se", "4h", "1/3", "2/3", 0.1969]], "relaxed_in": "r²SCAN+rVV10", "starting_structure": "a calculated one from the Materials Project"}, "ground_state": {"method": "r²SCAN+rVV10", "program": "our DFT code", "energy_above_hull_meV_per_atom": 14, "magnetic_order": "none"}, "notes_on_the_results": {"notes": ["Aligned by the mean electrostatic potential, HSE06's valence-band top lies 0.35 eV below r²SCAN+rVV10's, and its conduction-band bottom 0.36 eV above r²SCAN+rVV10's, whose gap is 1.17 eV with the supercell's settings. Unless it is said below, a deep level stays put while those edges move, so its depth changes by that edge's shift.", "At a charge of −1, it has 2 Se at 2.33 Å, where Se had 1 Se at 2.40 Å, and lies 0.9 Å off the site, and 2 Se atoms have moved 1.2 Å towards the defect's site. At a charge of 0, with one unpaired electron and 74% of the atoms' spin on one P and one Se, it has 2 Se at 2.24 Å, where Se had 1 Se at 2.40 Å, and lies 0.9 Å off the site, and 2 Se atoms have moved 1.3 Å towards the defect's site. At a charge of +1, with two unpaired electrons and 86% of the atoms' spin on one P and one Se, it has 1 Se at 2.17 Å, where Se had 1 Se at 2.40 Å.", "At a charge of −1 the defect can capture a hole from the valence-band top, which frees 1.55 eV. The atoms then move, by 5.6 amu^½ Å in mass-weighted distance, and give 0.52 eV to phonons, so the emission peaks at 1.03 eV. Of that relaxation, 0.18 eV is the correction for the cell's size, mostly for the ions' polarisation beyond it. The motion and its forces are only those within the cell. By the forces that set off that motion, the phonons' mean energy is 23 meV, and so the Huang–Rhys factor is 23. That makes the band 0.26 eV wide at half its height in the cold, and 0.40 eV at 300 K. The two states' parabolas cross 0.51 eV up, which is the classical barrier to capture without light. Any error in HSE06's gap passes into these energies. Stiff modes rule the phonons' mean energy, so the Huang–Rhys factor is a lower bound. The hole is taken from its band's edge, though by this method it first traps itself in this crystal, by 0.23 eV, which would lower the zero-phonon line by as much. In our tests in GaN, this method's emission peaks were 0.15 to 0.9 eV too low.", "The spin isn't settled, since with no unpaired electrons the charge of +1 lies only about 0.11 eV higher than with two.", "The level (0/−1) lies inside r²SCAN's own conduction band, and would leave the gap if it moved with that edge to HSE06's. By this method, the last hole at a charge of +1 is bound hardly more deeply, if at all, than one that traps itself in the perfect crystal, which gains 0.23 eV with its self-interaction avoided. So it may belong or pass to the host, and that charge may not be stable. Each charge's spin was chosen at a k-point that splits degenerate levels, and in PBEsol unless another came close there, so a higher one may be the true one. Only the nearest neighbours are listed, so longer bonds may be left out.", "The remaining notes are on the crystal's structure and ground state.", "The crystal lies 14 meV per atom above another structure of this formula, one built by analogy with a form of RbTe, in space group Pbam."]}, "run_times": {"this_property": ["Our DFT code, r²SCAN single point, 2 runs (12 atoms): 17 s (36 k-points) and 27 s (96 k-points) on 4 vCPUs (AMD EPYC).", "Our DFT code, r²SCAN single point with band energies (12 atoms, 36 k-points, bands at 44 k-points): 20 s on 16 vCPUs (AMD EPYC).", "Our DFT code, r²SCAN single point with band energies, 2 runs (12 atoms, 36 k-points): 22 s (bands at 6 k-points) and 25 s (bands at 12 k-points) on 4 vCPUs (AMD EPYC).", "Our DFT code, HSE06 single point with band energies (12 atoms, 45 k-points, bands at 1 k-point): 81 s on 16 vCPUs (AMD EPYC).", "Our DFT code, r²SCAN single point with band energies (12 atoms, 80 k-points, bands at 4 k-points): 17 s on 4 vCPUs (AMD EPYC).", "Our DFT code, r²SCAN DFPT Γ-point phonons, permittivity and Born charges with their ground state (12 atoms, 45 k-points, further k-points of its own for the field's response): 79 s on 16 vCPUs (AMD EPYC).", "pydefect, finite-size charge corrections, 15 runs: 2 to 4 s each on 4 vCPUs, summing to 36 s.", "Its runs, timed or not, include those on the perfect crystal, and any on an element, but not those behind its hull of competing phases."]}}